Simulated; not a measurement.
{"formula": "Mg2CoCr3S8", "space_group": "R-3m", "property": "surface energy and band edges", "of": {"face": "(0 0 0 1)", "terminations": ["Co, with Mg at 0.72 Å beneath it as cut", "Mg, with 3 S at 0.74 Å beneath it as cut"]}, "method": {"name": "r²SCAN on a slab", "program": "dft"}, "notes": ["Those differ slightly, which adds to the error of any difference between the runs, and can by itself fail a check.", "The cut breaks 6.8 Co–S (2.32 Å) and 4.5 Mg–S (2.39 Å) bonds per nm², for the two new faces together.", "The slab's two sides differ, so its energy and stress are their means, and any pair of numbers is in the order of the terminations.", "The slab is bare and stoichiometric. A learned potential (PET-OMat) chose its cut.", "The remaining notes are on the crystal's structure and ground state.", "r²SCAN can choose the wrong magnetic order, or give one to a crystal that really has none."], "caution": "Some of these results are doubtful; see the notes after them.", "structure": {"cell": {"a": 7.137, "c": 17.413}, "sites": [["Mg", "6c", 0, 0, 0.3748], ["Co", "3a", 0, 0, 0], ["Cr", "9d", 0.5, 0, 0.5], ["S", "6c", 0, 0, 0.2374], ["S", "18h", 0.146, 0.854, 0.0841]], "relaxed_in": "r²SCAN", "starting_structure": "a calculated one from the Materials Project", "slab": {"atoms": 56, "thickness_A": 23.2, "surface_cell": {"a": 7.14, "b": 7.14, "gamma": 120.0}}}, "values": {"mean_surface_energy_J_per_m2": null, "ionisation_energy_eV": null, "electron_affinity_eV": null}, "ground_state": {"method": "r²SCAN", "program": "dft", "energy_above_hull_meV_per_atom": 37, "magnetic_order": "antiferromagnetic"}, "notes_on_the_results": {"notes": ["As cut, the slab has an electric field inside, from a polar cut or from charge that passes between its sides, and it wasn't relaxed. Another termination of this face needn't have one. Such a field tilts a slab's levels, and makes its energy depend on its thickness. So its figures are unreliable, and none is given as a value.", "The remaining notes are on the crystal's structure and ground state.", "Without a U, the gap in r²SCAN of a compound with moments on an open d shell can be several times too narrow."], "on_the_method": {"known_error": "None applies, since it gives no value."}}, "run_times": {"this_property": ["The learned potential PET-OMat, first guess at the structure, which DFT may not use (28 atoms): 13 s on 4 vCPUs (AMD EPYC).", "The learned potential PET-OMat, screening and relaxations of candidate slabs, 4 runs: from 80 s (at most 96 atoms, 1 face) to 10 min (at most 200 atoms, 6 faces) on 16 vCPUs (AMD EPYC), summing to 18 min.", "r²SCAN single point, 23 runs (spin-polarised): from 51 s (28 atoms, 56 k-points) to 32 min (112 atoms, 32 k-points, cell with vacuum) on 16 vCPUs (Intel Xeon), summing to 2.8 h.", "r²SCAN single point, 3 runs (28 atoms, spin-polarised): from 41 s (3×3×3 k-mesh) to 93 s (30 k-points) on 4 vCPUs (Intel Xeon), summing to 3.8 min.", "r²SCAN single point (28 atoms, 416 k-points, spin-polarised): 9 s on one H100 GPU.", "r²SCAN single point (56 atoms, 64 k-points, spin-polarised, cell with vacuum): 14 min on 16 vCPUs (Intel Xeon).", "r²SCAN relaxation in a fixed cell, 10 runs (spin-polarised, cell with vacuum): from 3.1 min (56 atoms, 6 k-points, 7 steps) to 16 min (84 atoms, 18 k-points, 5 steps) on 16 vCPUs (Intel Xeon), summing to 77 min.", "r²SCAN single point with band energies, 2 runs (112 atoms, bands at 14 k-points, spin-polarised, cell with vacuum): 12 min (8 k-points) and 20 min (12 k-points) on 16 vCPUs (Intel Xeon).", "r²SCAN single point with band energies (28 atoms, 16 k-points, bands at 1 k-point, spin-polarised): 33 s on 4 vCPUs (Intel Xeon).", "HSE06 single point with band energies (28 atoms, 16 k-points, bands at 2 k-points, spin-polarised): 1.9 min on 16 vCPUs (Intel Xeon).", "HSE06 single point, 3 runs (56 atoms, 6 k-points, spin-polarised, cell with vacuum): 16 to 25 min each on 16 vCPUs (Intel Xeon), summing to 57 min.", "HSE06 single point (84 atoms, 6 k-points, spin-polarised, cell with vacuum): 15 min on 32 vCPUs (Intel Xeon).", "Together these used 106 vCPU-hours and 9 s of an H100.", "These runs were for 7 cuts of its faces together."]}}